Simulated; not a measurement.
{"formula": "ZrO2", "space_group": "P4_2/nmc", "property": "point defect", "of": {"defect": "Nb on Zr's site"}, "method": {"name": "HSE06 supercell at one k-point, with the atoms relaxed from where r²SCAN left them after a search in PBEsol, and corrected for its size, with r²SCAN's changes of energy in a larger supercell of 144 atoms", "program": "VASP 6.6.1, with our DFT code for the band gap and the permittivities, and pydefect 0.10.1 for the correction", "known_error": "Twenty donors' levels were 0.13 eV from measured ones on average, but the eight deeper than 0.1 eV were 0.3 off and the worst 1.2; those tests had no larger supercell and no relaxation in the hybrid."}, "notes": ["Charges from +1 to −1 were calculated, in a supercell of 60 atoms whose images lie 9.6 Å apart. There, at one mean-value k-point, away from Γ, VASP relaxed nine defect structures with PBEsol, and then, with r²SCAN, the best at each charge that the defect held. A relaxation stops, often at its first step in the second functional, once it is predicted to gain under 4 meV more in the first or 8 meV in the second, and that gain is counted. One that runs out of steps may have up to 50 meV left. The size correction (after Kumagai and Oba) uses a static permittivity of 18 to 75 by axis.", "Where Nb has a partly filled d or f shell, its levels are less sure, since its starting structures and spins are r²SCAN's, and a hybrid too can misplace such a shell.", "Each charge's spin was chosen in PBEsol, at a k-point that splits degenerate levels, so a higher one may be the true one. Only the nearest neighbours are listed, so longer bonds may be left out.", "The remaining notes are on the crystal's structure and ground state.", "The gap in r²SCAN is typically 20 to 30% too narrow, by our tests."], "caution": "Some of these results are doubtful; see the notes after them.", "structure": {"origin_choice": 2, "cell": {"a": 3.601, "c": 5.228}, "sites": [["Zr", "2a", 0.75, 0.25, 0.75], ["O", "4d", 0.25, 0.25, 0.0532]], "relaxed_in": "r²SCAN", "starting_structure": "a calculated one from the Materials Project"}, "values": {"host_band_gap_eV": 5.72, "stable_charges": [1, 0, -1], "transition_levels": [{"charges": "+1/0", "above_valence_band_eV": 3.89, "below_conduction_band_eV": 1.83}, {"charges": "0/-1", "above_valence_band_eV": 4.45, "below_conduction_band_eV": 1.27}], "capture_of_a_carrier": {"charge_before": 0, "captures": "hole", "zero_phonon_line_eV": 3.89, "relaxation_energy_eV": 1.03, "mean_phonon_energy_meV": 71, "huang_rhys_factor": 14.6, "classical_barrier_to_nonradiative_capture_eV": 1.97, "emission_peak_if_radiative_eV": 2.85, "emission_width_at_300_K_eV": 0.68}}, "ground_state": {"method": "r²SCAN", "program": "our DFT code", "energy_above_hull_meV_per_atom": 27, "magnetic_order": "none"}, "notes_on_the_results": {"notes": ["VASP then relaxed the perfect cell and three of the defect's structures in HSE06, on the same lattice. The perfect cell's atoms hardly moved. The valence-band top is the perfect cell's highest level, moved by r²SCAN's step from its k-point to the true top. The gap of 5.72 eV is HSE06's by our DFT code on r²SCAN's structure, plus the 0.01 eV by which relaxing widened it at the cell's k-point.", "With r²SCAN, VASP also relaxed the states that are stable or nearly so in a larger supercell, of 144 atoms whose images lie 12.7 Å apart, and corrected them likewise. That changed their energies by +0.05 eV at +1, 0.00 eV at 0 and +0.06 eV at −1. HSE06 wasn't run in that cell, and its energies at those charges are given the same changes.", "As the Fermi level rises through the gap, the defect's charge goes from +1 to 0, then −1. (+1/0) lies 3.89 eV above the valence-band top and 1.83 eV below the conduction-band bottom. (0/−1) lies 4.45 eV above the valence-band top and 1.27 eV below the conduction-band bottom.", "Counting from the valence-band top, the study from r²SCAN's energies, in HSE06's gap of 5.71 eV on r²SCAN's structure, has (+1/0) at 4.06 eV; (0/−1) at 4.51 eV.", "At a charge of +1, it has 8 O at 1.93 to 2.46 Å, where Zr had 8 O at 2.07 to 2.40 Å. At a charge of 0, with one unpaired electron and 94% of the atoms' spin on one Nb, it has 8 O at 2.03 to 2.44 Å, where Zr had 8 O at 2.07 to 2.40 Å. At a charge of −1, with two unpaired electrons and 94% of the atoms' spin on one Nb, it has 8 O at 2.15 to 2.42 Å, where Zr had 8 O at 2.07 to 2.40 Å.", "The defect's own relaxation in HSE06 gained 0.01 eV at +1, 0.00 eV at 0 and 0.01 eV at −1.", "At a charge of 0 the defect can capture a hole from the valence-band top, which frees 3.89 eV. The atoms then move, by 1.9 amu^½ Å in mass-weighted distance, and give 1.03 eV to phonons, so the emission peaks at 2.85 eV. Of that relaxation, 0.42 eV is the correction for the cell's size, mostly for the ions' polarisation beyond it. The motion and its forces are only those within the cell. By the forces that set off that motion, the phonons' mean energy is 71 meV, and so the Huang–Rhys factor is 15. That makes the band 0.64 eV wide at half its height in the cold, and 0.68 eV at 300 K. The two states' parabolas cross 2.0 eV up, which is the classical barrier to capture without light. Any error in HSE06's gap passes into these energies. Stiff modes rule the phonons' mean energy, so the Huang–Rhys factor is a lower bound. In our one test, HSE06 put the emission of C in GaN 0.6 eV too low.", "HSE06 often makes so wide a gap too narrow, by a few tenths of an eV or, in the widest, by over 2 eV, so levels may lie further from one edge or both than is given, and one just inside the true gap may be missed.", "The remaining notes are on the crystal's structure and ground state.", "The crystal lies 27 meV per atom above another structure of this formula, a measured one (COD 2300296) in space group P2_1/c."]}, "run_times": {"this_property": ["Our DFT code, r²SCAN single point (6 atoms, 150 k-points): 6 s on 4 vCPUs (Intel Xeon).", "Our DFT code, HSE06 single point with band energies (6 atoms, 72 k-points, bands at 4 k-points): 11 s on 16 vCPUs (AMD EPYC).", "Our DFT code, r²SCAN single point with band energies (6 atoms, 256 k-points, bands at 4 k-points): 9 s on 4 vCPUs (Intel Xeon).", "Our DFT code, r²SCAN DFPT Γ-point phonons, permittivity and Born charges with their ground state (6 atoms, 150 k-points, further k-points of its own for the field's response): 19 s on 4 vCPUs (AMD EPYC).", "pydefect, finite-size charge corrections, 15 runs: 2 to 4 s each on 4 vCPUs, summing to 34 s.", "Its runs, timed or not, include those on the perfect crystal, and the semilocal search for the defect's structures."]}}